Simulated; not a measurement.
{"material": "amorphous Zr₀.₇La₀.₃O₁.₈₅ on InAlAs₂", "family": "amorphous insulators on silicon, germanium and other cubic channels", "design": {"channel": "InAlAs2", "host": "Zr", "guest": "La", "share": 0.3, "nitrogen": 0}, "what": "one cell of amorphous Zr₀.₇La₀.₃O₁.₈₅", "formula": "La10Zr24O63", "method": "Quenched from the melt with the learned potential PET-MAD, which also gave the vibrations, and relaxed with its cell in r²SCAN (our DFT code). The gap with vibrations is from one snapshot, so its difference from the gap at rest is noisy. A gap is at Γ. It passes over one filled level for every 20 anions, and up to as many empty ones that are spread over fewer than ten atoms. The optical permittivity is from r²SCAN in VASP.", "check_against_measurements": {"summary": "This method failed its check, against internal photoemission from one group on 12 channels and photoemission from seven groups on silicon. Between channels, a change in the insulator's conduction edge over the channel's valence edge was 0.68 eV off (root mean square), where 0.5 was allowed and predicting no change gives 0.70. A change of insulator was 0.69 eV off for electrons, against 0.64, and 0.87 for holes, against 0.92. Without silica, both were about twice as far off as predicting no change. Against internal photoemission, the conduction edges of insulators other than silica lay 0.5 eV too low on silicon, on average, and 0.5 eV too high on germanium. Barriers for holes were 0.7 eV too high on average, and Al₂O₃'s and HfO₂'s on silicon 0.9 to 2.3 eV too high. Nine of the alloy channels weren't compared, SiGe among them. The channel's gap, which the barrier for electrons subtracts, is unchecked, as are the density, the permittivity and the bonds.", "properties": {}}, "caveats": ["By our own rule, a cell is partly crystallised if its cations' strongest Bragg peak is over half a perfect crystal's. Glassy ones have 0.15 to 0.4 of it, and some lie between.", "The hybrid's gaps of these glasses can miss those of real films by about 2 eV either way. Silica's is 9.9 eV against a measured 8.9 (Afanas'ev and Stesmans, 2000)."], "quench_ps": 14.7, "partly_crystallised": false, "density_g_cm3": 5.135, "optical_permittivity_zz": 4.015, "gap_ev": {"r2scan": 4.426, "hse06": 5.494, "dielectric_dependent_pbe0": 6.246, "dielectric_dependent_pbe0_with_vibrations": 5.833}, "cations": {"La": {"anions_around": 7.2, "median_bond_angstrom": 2.497}, "Zr": {"anions_around": 5.708, "median_bond_angstrom": 2.084}}, "largest_force_left_ev_angstrom": 0.042, "structure_from_learned_potential": {"lattice_angstrom": [[11.406, 0.0, 0.0], [0.0, 11.406, 0.0], [0.0, 0.0, 11.406]], "sites_fractional": [["O", 0.0423, 0.7196, 0.8154], ["La", 0.9154, 0.0831, 0.9984], ["La", 0.257, 0.4221, 0.3538], ["La", 0.5173, 0.1712, 0.4984], ["O", 0.9829, 0.8023, 0.5075], ["O", 0.0075, 0.3339, 0.3132], ["O", 0.4518, 0.7806, 0.3441], ["Zr", 0.6979, 0.8533, 0.0211], ["O", 0.5685, 0.3757, 0.5155], ["Zr", 0.3587, 0.4532, 0.9224], ["O", 0.3971, 0.7356, 0.802], ["O", 0.2054, 0.7519, 0.9678], ["La", 0.6116, 0.3417, 0.9884], ["O", 0.8086, 0.9802, 0.6274], ["O", 0.4409, 0.3263, 0.2916], ["O", 0.0893, 0.9517, 0.9621], ["O", 0.3739, 0.5547, 0.4936], ["Zr", 0.8934, 0.1391, 0.5602], ["O", 0.038, 0.2613, 0.9527], ["O", 0.9996, 0.1581, 0.1679], ["O", 0.6376, 0.4537, 0.1602], ["La", 0.8367, 0.556, 0.1687], ["O", 0.0647, 0.0696, 0.5782], ["Zr", 0.883, 0.6089, 0.8103], ["O", 0.3933, 0.2997, 0.9986], ["Zr", 0.5059, 0.6725, 0.4782], ["Zr", 0.3813, 0.2101, 0.1588], ["O", 0.2528, 0.6162, 0.2728], ["O", 0.7237, 0.1968, 0.5979], ["Zr", 0.5626, 0.6412, 0.8136], ["O", 0.199, 0.5337, 0.9304], ["O", 0.6874, 0.7539, 0.4802], ["O", 0.3386, 0.0409, 0.5969], ["O", 0.9488, 0.4517, 0.7873], ["Zr", 0.2669, 0.9266, 0.9986], ["Zr", 0.221, 0.1709, 0.5973], ["O", 0.8468, 0.738, 0.69], ["O", 0.5728, 0.0233, 0.679], ["O", 0.6385, 0.7837, 0.8729], ["Zr", 0.3697, 0.9139, 0.2638], ["O", 0.171, 0.2648, 0.735], ["O", 0.9149, 0.6136, 0.3639], ["O", 0.7295, 0.0124, 0.9152], ["Zr", 0.845, 0.6901, 0.5149], ["Zr", 0.0549, 0.3272, 0.1174], ["Zr", 0.6539, 0.9139, 0.5561], ["Zr", 0.2015, 0.6111, 0.1016], ["O", 0.2192, 0.8207, 0.6842], ["O", 0.3554, 0.8164, 0.1176], ["Zr", 0.0105, 0.2909, 0.781], ["O", 0.213, 0.9114, 0.3348], ["O", 0.8734, 0.8808, 0.0419], ["O", 0.718, 0.5429, 0.824], ["O", 0.6644, 0.222, 0.3285], ["O", 0.3546, 0.9744, 0.8618], ["Zr", 0.3791, 0.9015, 0.703], ["Zr", 0.6076, 0.3994, 0.3301], ["O", 0.5035, 0.5601, 0.9568], ["O", 0.7038, 0.2576, 0.8318], ["O", 0.8671, 0.348, 0.117], ["O", 0.5801, 0.5756, 0.3509], ["O", 0.5842, 0.9191, 0.1415], ["O", 0.4985, 0.4067, 0.791], ["La", 0.0098, 0.885, 0.6831], ["Zr", 0.2273, 0.6743, 0.8017], ["Zr", 0.6225, 0.0684, 0.2296], ["O", 0.4407, 0.0812, 0.2969], ["O", 0.2013, 0.2258, 0.4351], ["O", 0.3639, 0.2885, 0.583], ["O", 0.6298, 0.0033, 0.4163], ["O", 0.907, 0.1243, 0.3896], ["O", 0.7791, 0.103, 0.162], ["O", 0.1088, 0.5181, 0.4623], ["O", 0.793, 0.4041, 0.3513], ["O", 0.2155, 0.2795, 0.1899], ["O", 0.5525, 0.1813, 0.1098], ["Zr", 0.0146, 0.7847, 0.998], ["La", 0.1107, 0.0966, 0.3205], ["La", 0.7127, 0.3965, 0.6665], ["Zr", 0.7163, 0.0968, 0.7648], ["O", 0.9485, 0.3072, 0.5854], ["O", 0.9081, 0.139, 0.7678], ["O", 0.6948, 0.7008, 0.1129], ["O", 0.4959, 0.8235, 0.589], ["O", 0.5571, 0.5854, 0.6393], ["O", 0.291, 0.0471, 0.1276], ["Zr", 0.8432, 0.2424, 0.2644], ["La", 0.5046, 0.6465, 0.1642], ["O", 0.847, 0.5269, 0.5758], ["La", 0.1117, 0.7179, 0.367], ["O", 0.3487, 0.5127, 0.0982], ["Zr", 0.9561, 0.4401, 0.4488], ["Zr", 0.4217, 0.4468, 0.6313], ["O", 0.0687, 0.5006, 0.1415], ["O", 0.0686, 0.7392, 0.157], ["O", 0.3032, 0.523, 0.7416], ["O", 0.9005, 0.6437, 0.9814]]}, "structure_after_r2scan": {"lattice_angstrom": [[11.48, -0.121, -0.083], [-0.121, 11.479, 0.177], [-0.083, 0.177, 11.26]], "sites_fractional": [["O", 0.0468, 0.7176, 0.8078], ["La", 0.9216, 0.0821, 0.0059], ["La", 0.2547, 0.4051, 0.3693], ["La", 0.5127, 0.1689, 0.4945], ["O", 0.9843, 0.8131, 0.4873], ["O", 0.0037, 0.3463, 0.3144], ["O", 0.445, 0.7799, 0.3439], ["Zr", 0.7094, 0.8524, 0.0247], ["O", 0.5652, 0.3725, 0.5193], ["Zr", 0.3643, 0.4596, 0.9212], ["O", 0.4011, 0.7425, 0.8088], ["O", 0.206, 0.7518, 0.9654], ["La", 0.611, 0.3379, 0.9911], ["O", 0.8079, 0.985, 0.6416], ["O", 0.4405, 0.3188, 0.2993], ["O", 0.0894, 0.9498, 0.9493], ["O", 0.3741, 0.5565, 0.4911], ["Zr", 0.8868, 0.1452, 0.573], ["O", 0.0412, 0.2595, 0.9601], ["O", 0.0005, 0.1573, 0.1847], ["O", 0.6355, 0.4547, 0.1604], ["La", 0.8401, 0.5506, 0.1609], ["O", 0.0597, 0.0696, 0.5787], ["Zr", 0.8854, 0.6107, 0.799], ["O", 0.396, 0.3092, 0.0072], ["Zr", 0.507, 0.6727, 0.4761], ["Zr", 0.3768, 0.2105, 0.1629], ["O", 0.24, 0.5892, 0.2686], ["O", 0.7197, 0.1971, 0.602], ["Zr", 0.5681, 0.6507, 0.8078], ["O", 0.2004, 0.5314, 0.9231], ["O", 0.6891, 0.7603, 0.4747], ["O", 0.3428, 0.0486, 0.5981], ["O", 0.9452, 0.4516, 0.7937], ["Zr", 0.2667, 0.9298, 0.995], ["Zr", 0.2207, 0.17, 0.5938], ["O", 0.8522, 0.746, 0.6765], ["O", 0.5705, 0.017, 0.6838], ["O", 0.648, 0.789, 0.8707], ["Zr", 0.3637, 0.9151, 0.2646], ["O", 0.1669, 0.2625, 0.729], ["O", 0.9195, 0.6124, 0.3594], ["O", 0.7378, 0.0138, 0.9245], ["Zr", 0.8469, 0.6972, 0.5014], ["Zr", 0.0562, 0.3249, 0.1259], ["Zr", 0.6581, 0.9114, 0.5629], ["Zr", 0.1956, 0.6029, 0.0946], ["O", 0.2263, 0.8245, 0.6796], ["O", 0.3562, 0.8242, 0.1162], ["Zr", 0.013, 0.296, 0.7869], ["O", 0.2104, 0.8989, 0.3383], ["O", 0.8839, 0.8799, 0.0533], ["O", 0.7197, 0.5497, 0.8147], ["O", 0.6599, 0.2229, 0.3252], ["O", 0.3585, 0.9791, 0.8598], ["Zr", 0.3896, 0.9051, 0.7048], ["Zr", 0.6061, 0.4007, 0.3304], ["O", 0.5179, 0.557, 0.9469], ["O", 0.6984, 0.2547, 0.8341], ["O", 0.8584, 0.3429, 0.1156], ["O", 0.5781, 0.5756, 0.3507], ["O", 0.5958, 0.9139, 0.143], ["O", 0.4937, 0.392, 0.79], ["La", 0.0159, 0.8831, 0.6755], ["Zr", 0.2321, 0.6781, 0.7995], ["Zr", 0.6215, 0.0649, 0.2304], ["O", 0.4414, 0.0753, 0.3005], ["O", 0.1944, 0.1973, 0.4207], ["O", 0.3454, 0.3011, 0.5609], ["O", 0.6301, 0.0046, 0.4222], ["O", 0.8918, 0.1248, 0.4013], ["O", 0.7781, 0.1037, 0.1671], ["O", 0.1088, 0.513, 0.4748], ["O", 0.7889, 0.4031, 0.3571], ["O", 0.2225, 0.3024, 0.1806], ["O", 0.5445, 0.1748, 0.1095], ["Zr", 0.0169, 0.7843, 0.9945], ["La", 0.0796, 0.0569, 0.3473], ["La", 0.712, 0.3975, 0.6682], ["Zr", 0.7115, 0.0966, 0.7714], ["O", 0.9434, 0.3125, 0.5909], ["O", 0.9059, 0.1489, 0.7757], ["O", 0.7016, 0.6983, 0.1161], ["O", 0.5034, 0.8168, 0.5969], ["O", 0.5588, 0.5817, 0.6374], ["O", 0.2879, 0.0486, 0.1254], ["Zr", 0.838, 0.2442, 0.2682], ["La", 0.509, 0.6547, 0.1608], ["O", 0.8507, 0.537, 0.579], ["La", 0.1218, 0.7037, 0.3688], ["O", 0.357, 0.5353, 0.0856], ["Zr", 0.9529, 0.4442, 0.4531], ["Zr", 0.4229, 0.4454, 0.6314], ["O", 0.0526, 0.4994, 0.1171], ["O", 0.0744, 0.7336, 0.1539], ["O", 0.3166, 0.5327, 0.7408], ["O", 0.8938, 0.6545, 0.9704]]}, "run_times": ["r²SCAN and HSE06 on the channel's crystal in our DFT code (8 atoms): 322 s on 16 vCPUs (Intel Xeon).", "melt, quench and vibrations of the glass with PET-MAD, 6 runs (97 atoms): 1,274 to 2,112 s each on 4 vCPUs (AMD EPYC, Intel Xeon).", "r²SCAN relaxation of the glass in our DFT code, 6 runs (97 atoms): 145 to 419 s each on 16 vCPUs (AMD EPYC).", "levels of the glass in our DFT code, once with HSE06 and twice with dielectric-dependent PBE0, 6 runs (97 atoms): 240 to 477 s each on 16 vCPUs (AMD EPYC, Intel Xeon).", "melt and quench of the insulator on the channel with PET-MAD, 10 runs (234 atoms): 536 to 1,420 s each on 16 vCPUs (AMD EPYC, Intel Xeon).", "r²SCAN relaxation of the stack in our DFT code, 10 runs (234 atoms): 281 to 722 s each on 16 vCPUs (AMD EPYC, Intel Xeon)."]}